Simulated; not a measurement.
{"property": "adsorption energy", "adsorbate": "SiMe2(NMe2)2", "adsorbate_name": "bis(dimethylamino)dimethylsilane", "adsorbate_formula": "C6H18N2Si", "surface": "bare monoclinic HfO₂(-111)", "series": ["Adsorption of SiMe2(NMe2)2 on bare oxides, changing the oxide", "Adsorption of SiMe2(NMe2)2 on monoclinic HfO₂(-111), changing how the surface is ended"], "definition": "The energy of the slab with one adsorbate, less those of the relaxed clean slab and the free adsorbate, so that a negative one means binding. It has no zero-point, thermal or spin–orbit term.", "method": "Plane-wave PAW DFT, with a dipole correction and Gaussian smearing of 0.01 eV, extrapolated to none. r²SCAN+rVV10 relaxed the slabs at a cutoff of 570 eV with the Γ point. rev-vdW-DF2, RPBE-D3, HSE06-D3 and ωB97M-V are self-consistent single points on those structures, at 510 eV (570 for ωB97M-V). D3 is the dftd3 library's, with zero damping for RPBE and Becke–Johnson damping for HSE06. The free adsorbate is in a box, at Γ, relaxed from a conformer that the learned potential OrbMol chose. The DFT code's cutoffs are the middle of a smooth edge, and its single points have its search for lower electronic states. The slab's runs have no spin, and that with the adsorbate was tested for a magnetic state.", "slab": "The slab was cut from the bulk crystal, with 3 trilayers, of which the lowest is held. Its back is bare and relaxed. Its cell has 72 O and 36 Hf, and one adsorbate on one side, which is 0.76 per nm².", "search": "The learned potential PET-MAD with D3 and another learned potential proposed poses from 240 starts and 48 further moves. DFT took a few steps in 12 trials, and went on to relax 6. The search was for the whole molecule, and didn't look for its reactions, whose products may lie much lower. Starts were put in contact, so a barrier may lie between the gas and a structure here.", "known_errors": "Against 25 measured energies of small molecules on bare MgO, TiO₂ and ZnO, r²SCAN+rVV10 passed our check. It missed them by 0.12 eV on average (20% of their mean), always binding too strongly, and changes between like cases by 0.08 eV (23%). The other methods' errors in the energies were 9% in rev-vdW-DF2, 17% in RPBE-D3, 24% in HSE06-D3 and 19% in ωB97M-V. None of those adsorbates had Si, so this case counts as unchecked. In 76 adsorptions of molecules on silicon and, less often, its oxide and nitride, mostly weak ones, the mean differences from our values corrected to CCSD(T) were 8% (0.05 eV) for r²SCAN+rVV10, 10% for rev-vdW-DF2, 12% for ωB97M-V, 15% for RPBE-D3 and 17% for HSE06-D3. In 70 random cases, two searches that were at least as thorough as this one differed by over 0.05 eV in five (by up to 1.2 eV, or about 50%), and in a sixth only one of them found a minimum with the molecule whole. So a lower structure is missed in a few per cent or more. In 25 cases, 1.3 to 2 times the area moved the energy by 0.02 eV on average (1%), and 0.19 at most. In 27 cases on nine crystalline faces, a slab half as thick again moved it by 0.01 eV on average (1%) and 0.08 at most, but on rutile TiO₂(110) the thickness moved it by up to 0.3 eV (12%).", "adsorption_energy_eV": {"r²SCAN+rVV10": -1.84, "rev-vdW-DF2": -1.48, "RPBE-D3": -1.54, "HSE06-D3": -1.91, "ωB97M-V": -2.03}, "agreement": "The 5 functionals agree on the sign. They span 0.55 eV, or 30% of r²SCAN+rVV10's value.", "lower_product_from_another_start": {"about": "So in r²SCAN+rVV10 the whole adsorbate is at best metastable. The barrier to this wasn't calculated and may be high, and other products may lie lower.", "binding": "It is split into C4H12NSi (bonded to the surface's Hf and O) and C2H6N (bonded to the surface's Hf). Within the adsorbate 1 Si–N bond opened.", "energy_from_the_same_zero_eV": {"r²SCAN+rVV10": -2.72, "rev-vdW-DF2": -2.27, "RPBE-D3": -2.23, "HSE06-D3": -2.86, "ωB97M-V": -2.84}}, "log10_of_the_desorption_rate_per_s": {"about": "Only an estimate, which takes the binding energy for the barrier. Its prefactor of 1e16 per second is assumed, and could be off by two or three powers of ten. Each 0.1 eV of error in the energy is about another, and r²SCAN+rVV10 mostly binds too strongly, so the true rate is probably higher, and may lie outside the range. A reaction may come first.", "150 °C": {"r²SCAN+rVV10": -6, "range_over_the_functionals": [-8, -2]}, "300 °C": {"r²SCAN+rVV10": 0, "range_over_the_functionals": [-2, 3]}}, "in_r²SCAN+rVV10": {"geometry": {"about": "A bond here is a distance within 0.4 Å of the sum of two covalent radii, or 0.3 Å with H.", "binding": "2 of its N are each bonded to 1 Hf of the surface.", "bonds_to_the_surface": {"adsorbate N (which had bonds to 2 C and 1 Si) to surface Hf (which had bonds to 6 O)": {"ang": [2.56, 2.62], "bond_index_ICOBI": [0.28, 0.26]}}, "height_of_its_lowest_N_over_the_outermost_O_ang": 1.42, "its_most_changed_bonds_free_and_adsorbed_ang": {"Si–N": [[1.724, 1.818], [1.724, 1.798]], "C–N": [[1.445, 1.488], [1.448, 1.49], [1.448, 1.484], [1.445, 1.478]], "Si–C": [[1.871, 1.852], [1.871, 1.877]]}, "largest_move_in_the_slab_but_for_H_ang": {"O": 0.18}, "shortest_distance_to_its_periodic_images_ang": 5.92}, "parts_of_the_energy_eV": {"straining_the_slab": 0.36, "straining_the_adsorbate": 0.73, "between_its_periodic_images_without_the_slab": 0.0, "joining_the_two_in_those_shapes": -2.93}, "rVV10's_term_within_the_whole_eV": -0.8, "bader_charges_e": {"net_on_the_adsorbate's_atoms": 0.08, "at_its_closest_bonds_before_and_after": {"adsorbate N (which had bonds to 2 C and 1 Si)": [-1.53, -1.46], "surface Hf (which had bonds to 6 O)": [2.69, 2.71]}}, "dipole_of_the_free_adsorbate_debye": 0.06, "shift_of_the_vacuum_level_on_adsorption_eV": -1.12, "other_relaxed_structures": [{"binding": "2 of its N are each bonded to 1 Hf of the surface.", "closest_bonds": ["adsorbate N (which had bonds to 2 C and 1 Si) to surface Hf (which had bonds to 6 O), 2.52 Å", "adsorbate N (which had bonds to 2 C and 1 Si) to surface Hf (which had bonds to 6 O), 2.62 Å"], "energy_from_the_same_zero_eV": -1.79}, {"binding": "2 of its N are each bonded to 1 Hf of the surface; its Si is bonded to 1 O of the surface.", "closest_bonds": ["adsorbate N (which had bonds to 2 C and 1 Si) to surface Hf (which had bonds to 6 O), 2.32 Å", "adsorbate Si (which had bonds to 2 C and 2 N) to surface O (which had bonds to 2 Hf), 1.81 Å"], "energy_from_the_same_zero_eV": -1.41}], "structure": {"about": "In Å, from the slab's nearest atom, with z along the outward normal.", "cell_ang": [[11.87, 0.0, 0.0], [-4.945, 11.033, 0.0], [0.0, 0.0, 30.0]], "adsorbate": ["Si 3.63 -0.78 2.32", "C 2.03 0.15 2.44", "H 1.34 -0.40 3.09", "H 2.22 1.10 2.94", "H 1.51 0.33 1.50", "C 4.24 -0.96 4.09", "H 4.33 0.02 4.56", "H 5.20 -1.47 4.20", "H 3.50 -1.52 4.67", "C 4.93 1.57 2.03", "N 4.84 0.21 1.43", "C 6.18 -0.40 1.56", "H 5.65 2.17 1.46", "H 3.97 2.08 1.96", "H 5.25 1.53 3.08", "H 6.91 0.22 1.01", "H 6.19 -1.42 1.19", "H 6.53 -0.39 2.60", "C 2.03 -2.85 1.80", "N 3.46 -2.47 1.68", "C 4.23 -3.48 2.44", "H 1.69 -2.81 2.84", "H 1.91 -3.88 1.46", "H 1.39 -2.18 1.22", "H 3.88 -3.55 3.48", "H 5.29 -3.24 2.43", "H 4.11 -4.45 1.96"], "nearest_atoms_of_the_slab": ["O 0.00 0.00 0.00", "O 6.28 3.71 0.01", "O 2.89 -4.71 -0.52", "O 5.33 -1.15 -1.10", "O 5.70 -3.58 0.02", "O 6.17 1.21 -1.12", "Hf 4.07 -2.77 -0.79", "O 3.53 2.75 -0.49", "O 2.90 -0.88 -0.46", "Hf 7.28 -0.58 -1.45", "Hf 4.15 0.63 -1.05", "O -0.11 -2.47 -1.15", "O 9.14 -0.98 -0.54", "Hf 1.08 -0.80 -1.47", "Hf 1.03 -4.26 -1.43", "Hf 7.36 2.88 -1.43", "O 2.24 -2.70 -2.12", "Hf 4.75 4.58 -0.90", "O 2.12 1.12 -1.90", "O 8.51 0.99 -2.14", "O 7.71 -2.57 -1.94", "O 5.51 -6.15 -1.03", "O 9.21 2.78 -0.43", "O -0.23 2.56 -0.93", "O -0.88 -4.78 -0.91", "Hf 3.49 -6.72 -1.15"]}}, "orbital_levels_from_the_vacuum_eV": {"about": "A thin slab's edges differ from a thick crystal's, and may be those of either face. An empty level within 1.2 eV of the vacuum is left out.", "r²SCAN+rVV10": {"clean_slab_over_the_whole_zone": {"highest_filled": -6.84, "lowest_empty": -2.36}, "free_adsorbate": {"highest_filled": -4.92}, "clean_slab_on_the_mesh": {"highest_filled": -6.86, "lowest_empty": -2.3}, "with_the_adsorbate_on_the_mesh": {"highest_filled": -5.74, "lowest_empty": -1.22, "shares_of_those_on_the_adsorbate": [0.0, 0.02]}}, "HSE06": {"clean_slab_over_the_whole_zone": {"highest_filled": -7.52, "lowest_empty": -1.91}, "free_adsorbate": {"highest_filled": -5.62}, "with_the_adsorbate_on_the_mesh": {"highest_filled": -6.44, "shares_of_those_on_the_adsorbate": [0.0]}}}, "runs_below": "They are those on the slab with its adsorbate, and any that ran out of memory. The references' had like inputs, and are left out with their warnings. The first steps were stopped after six on purpose, which the DFT code can call a failure.", "run_times": ["relaxations with a learned potential, and not DFT (135 atoms): 49 s on one shared H100.", "search for poses with the learned potential PET-MAD-S 1.6.0 and D3 (135 atoms): 2,204 s on 16 vCPUs (AMD EPYC).", "r²SCAN+rVV10 first steps from several poses in the DFT code, 4 runs (135 atoms): 332 to 816 s each on 8 vCPUs (AMD EPYC).", "r²SCAN+rVV10 relaxation, 6 runs (135 atoms): 64 to 1,052 s each on 8 vCPUs (AMD EPYC, Intel Xeon).", "run in the DFT code that needed more memory, 4 runs: 250 to 358 s each on 8 vCPUs (AMD EPYC).", "r²SCAN+rVV10 single point, 4 runs (135 atoms): 175 to 278 s each on 16 vCPUs (AMD EPYC).", "rev-vdW-DF2 and RPBE single points, 2 runs (135 atoms): 84 to 101 s each on 8 vCPUs (AMD EPYC).", "HSE06 single point, 2 runs (135 atoms): 20 s each on one H200.", "ωB97M-V single point, 2 runs (135 atoms): 36 to 38 s each on one H200."]}